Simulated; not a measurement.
{"formula": "Co5MnSe8", "space_group": "F-43m", "property": "orbital make-up of the electronic states", "method": {"name": "r²SCAN, with Löwdin's projections of the states", "program": "our DFT code", "known_error": "In our tests on 61 crystals, our DFT code and VASP agreed within 0.05 eV on a centre and 1 point on a share nine times in ten, but another choice of orbitals often changes a share by 10 to 60% of itself, and typically moves a centre by 0.1 eV, or by 0.3 for an early metal's d and 0.7 for a metal's p."}, "notes": ["Our DFT code projects the states on free atoms' orbitals, made orthogonal by Löwdin's method, and our own script averages over energy, so counts and shares are approximate.", "A shell's centre is the mean energy of the middle 80% of its filled states, over all its element's atoms, and its marks are the means around their 10% and 90% points. Its count includes its share of the bonds, so a formally empty shell has one too.", "Energies are from the valence-band top, and states are counted down to −12 eV, or −17 for Se 4p. A shell may have gaps between its marks, so its centre is a mean and needn't be a level. Weight in a distant band can pull a mark far out, and the centre too.", "The shares of the highest filled and the lowest empty state are means over any states that are degenerate with them. Those within 0.3 eV can differ, since a flatter band nearby can outweigh that state.", "The rest of the states lies in shells that aren't named, such as most elements' outer s, or in no orbital, as between the atoms. Most metals' empty p shells aren't projected on, so their neighbours' counts and shares take in part of that weight.", "These states are calculated without spin–orbit coupling, which would split Se 4p.", "The remaining notes are on the crystal's structure and ground state.", "r²SCAN's large moments can open a gap in a chalcogenide or pnictide of Fe, Co or Ni that is really a metal, as FeSe is, though a real gap may also be over twice as wide.", "r²SCAN can choose the wrong magnetic order, or give one to a crystal that really has none."], "values": {"filled_shells": {"Co 3d": {"electrons_per_atom": 7.7, "centre_eV": -1.76, "lower_mark_eV": -3.9, "upper_mark_eV": -0.7}, "Mn 3d": {"electrons_per_atom": 5.4, "centre_eV": -3.07, "lower_mark_eV": -4.6, "upper_mark_eV": -1.2}, "Se 4p": {"electrons_per_atom": 4.6, "centre_eV": -3.57, "lower_mark_eV": -5.8, "upper_mark_eV": -1.0}}, "shares_within_0.3_eV_of_the_valence_band_top_percent": {"Co 3d": 47, "Se 4p": 45, "Mn 3d": 5, "the rest": 3}, "shares_within_0.3_eV_of_the_conduction_band_bottom_percent": {"Co 3d": 69, "Se 4p": 21, "Mn 3d": 1, "the rest": 9}, "shares_of_the_highest_filled_state_percent": {"Se 4p": 58, "Co 3d": 36, "Mn 3d": 3, "the rest": 3}, "shares_of_the_lowest_empty_state_percent": {"Co 3d": 73, "Se 4p": 12, "the rest": 14}, "other_spins_edge_below_the_valence_band_top_eV": 0.2, "other_spins_edge_above_the_conduction_band_bottom_eV": 0.3, "top_and_bottom_have_opposite_spins": false}, "structure": {"cell": {"a": 10.084}, "sites": [["Co", "4a", 0, 0, 0], ["Co", "16e", 0.6252, 0.6252, 0.6252], ["Mn", "4c", 0.25, 0.25, 0.25], ["Se", "16e", 0.3896, 0.3896, 0.3896], ["Se", "16e", 0.8626, 0.8626, 0.8626]], "relaxed_in": "r²SCAN", "starting_structure": "a calculated one from the Alexandria database"}, "ground_state": {"method": "r²SCAN", "program": "our DFT code", "energy_above_hull_meV_per_atom": 18, "magnetic_order": "ferrimagnetic"}, "run_times": {"this_property": ["Our DFT code, r²SCAN single point with density of states (14 atoms, 5×5×5 k-mesh, 10×10×10 k-mesh for the density of states, spin-polarised): 52 s on 16 vCPUs (AMD EPYC)."]}}